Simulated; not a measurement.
{"formula": "Rb6MgS4", "space_group": "P6_3mc", "property": "spin–orbit splittings at the band edges", "method": {"name": "r²SCAN with spin–orbit coupling", "program": "dft", "known_error": "In our tests on 11 semiconductors with no atom heavier than tellurium, r²SCAN's split-off energies were typically 5% under the measured ones (in Carrier and Wei, arXiv:cond-mat/0403409), while its gaps are usually too narrow, and its spin splittings have had only one test against measurement (Sakano et al., arXiv:1205.3005)."}, "notes": ["The bands, and so the gap, were made self-consistent with spin–orbit coupling, with no atom moved.", "The remaining notes are on the crystal's structure and ground state.", "The gap in r²SCAN+rVV10 is typically 20 to 30% too narrow, by our tests."], "structure": {"cell": {"a": 10.242, "c": 7.921}, "sites": [["Rb", "6c", 0.1465, 0.8535, 0], ["Rb", "6c", 0.4709, 0.5291, 0.3157], ["Mg", "2b", "1/3", "2/3", 0.7029], ["S", "2b", "1/3", "2/3", 0.0181], ["S", "6c", 0.1989, 0.8011, 0.6056]], "relaxed_in": "r²SCAN+rVV10", "starting_structure": "a calculated one from the Alexandria database"}, "values": {"r²SCAN_gap_without_the_coupling_eV": 2.4, "r²SCAN_gap_with_the_coupling_eV": 2.4, "valence_top_at": "Γ", "conduction_bottom_at": "Γ", "valence_spin_splitting_meV": 0, "valence_spin_splitting_coefficient_α_eV_Å": "under 0.05", "conduction_spin_splitting_meV": 0, "conduction_spin_splitting_coefficient_α_eV_Å": "under 0.05"}, "ground_state": {"method": "r²SCAN+rVV10", "program": "dft", "energy_above_hull_meV_per_atom": 0, "magnetic_order": "none"}, "notes_on_the_results": {"notes": ["Without the coupling, neither edge is a threefold level that lies clear of the other bands, so no split-off energy is given.", "Spins at the valence edge: the band's two branches lie within 1 meV of each other. Near Γ they have no splitting that is linear in k, or one with a coefficient under 0.05 eV Å. The fit gives about 0.036, which is too small to be resolved here.", "Spins at the conduction edge: the band's two branches lie within 1 meV of each other. Near Γ they have no splitting that is linear in k, or one with a coefficient under 0.05 eV Å."]}, "run_times": {"this_property": ["r²SCAN single point, 2 runs (22 atoms): 27 s (80 k-points) and 42 s (3×3×3 k-mesh) on 4 vCPUs.", "r²SCAN single point with band energies (22 atoms, 3×3×3 k-mesh, bands at 24 k-points): 12 s on 16 vCPUs (AMD EPYC).", "r²SCAN single point with band energies (22 atoms, 3×3×3 k-mesh, bands at 3 k-points): 53 s on 4 vCPUs (Intel Xeon).", "r²SCAN+SOC single point with band energies (22 atoms, 3×3×3 k-mesh, with a search for the band edges over many further k-points): 89 s on 16 vCPUs (AMD EPYC).", "Together these used 35 vCPU-minutes."]}}